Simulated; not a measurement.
{"formula": "In3ThCl7", "space_group": "Cm", "property": "Bader charges", "method": {"name": "r²SCAN+rVV10, with Bader's analysis of the density", "program": "our DFT code", "known_error": "In our tests on over 100 crystals, our DFT code's and VASP's mean charges of an element differed by 0.01 e in the median, and by about 0.3 e at most, in perchlorates, where our DFT code's match a calculation with all the electrons."}, "notes": ["A Bader charge is not an oxidation state: in a salt it's usually smaller, and in an alloy it also counts how the atoms share the space.", "Our own script averages the atoms' charges, and gives any maximum of the density on a bond between two like atoms of a non-metal or metalloid to those atoms.", "The values leave out spin–orbit coupling.", "The remaining notes are on the crystal's structure and ground state.", "The gap of a halide in r²SCAN+rVV10 is typically 25 to 35% too narrow, by our tests."], "caution": "The crystal's structure or ground state is in some doubt; see the notes after the results.", "values": {"mean_charges_e": {"In": 0.81, "Th": 2.61, "Cl": -0.72}, "mean_basin_volumes_Å3": {"In": 31.0, "Th": 19.9, "Cl": 32.3}}, "structure": {"cell": {"a": 10.801, "b": 9.206, "c": 8.877, "beta": 129.11}, "sites": [["In", "2a", 0, 0, 0], ["In", "4b", 0.0067, 0.3031, 0.3899], ["Th", "2a", 0.4217, 0, 0.8337], ["Cl", "2a", 0.1017, 0, 0.4734], ["Cl", "2a", 0.2532, 0, -0.0395], ["Cl", "2a", 0.64, 0, 0.7791], ["Cl", "4b", 0.1196, 0.3185, 0.1489], ["Cl", "4b", 0.3626, 0.2751, 0.67]], "relaxed_in": "r²SCAN+rVV10", "starting_structure": "a calculated one from the Alexandria database"}, "ground_state": {"method": "r²SCAN+rVV10", "program": "our DFT code", "energy_above_hull_meV_per_atom": 50, "magnetic_order": "none"}, "notes_on_the_results": {"notes": ["The remaining notes are on the crystal's structure and ground state.", "The crystal's relaxation moved far from the starting structure."]}, "run_times": {"this_property": ["Our DFT code, r²SCAN+rVV10 single point with Bader charges (11 atoms, 120 k-points): 12 s on 16 vCPUs (AMD EPYC)."]}}